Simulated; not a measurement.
{"formula": "MnNiPdAl", "space_group": "F-43m", "property": "relaxed structure and formation energy", "method": {"name": "r²SCAN", "program": "dft", "known_error": "On magnetic metals in our tests, it missed measured formation enthalpies by 0.08 eV per atom and volumes by 2% on average. Its competing phases and elements may have used any of our builds. Put on one zero, their energies agreed within 0.13 meV per atom in nine of ten, but about one magnetic run in fifty ended in another state."}, "notes": ["A learned potential took the relaxation's first steps, and DFT finished it. No distortion of lower symmetry was looked for, except any that an order of spins or orbitals brings, so the crystal may be unstable against one.", "The hull is built from a list of measured and predicted phases of these elements, in the same method. Most of those were relaxed by a learned potential and then loosely by DFT, which in a few left the potential's cell as it was.", "In our tests the cohesive energies of 22 transition metals missed by 0.4 eV per atom on average, and a compound carries its elements' errors in proportion.", "The states at the Fermi level are averaged over about 0.1 eV.", "Our list of phases has no other structure of this formula, so none was compared.", "r²SCAN can give a metal moments that are too large, or that the real one lacks, and can choose the wrong order."], "caution": "Some of these results are doubtful; see the notes after them.", "structure": {"cell": {"a": 5.977}, "sites": [["Mn", "4a", 0, 0, 0], ["Ni", "4c", 0.25, 0.25, 0.25], ["Pd", "4d", 0.75, 0.75, 0.75], ["Al", "4b", 0.5, 0.5, 0.5]], "relaxed_in": "r²SCAN", "before_relaxation": {"source": "a calculated one from the Open Quantum Materials Database", "space_group": "F-43m", "cell": {"a": 5.992}, "sites": [["Mn", "4a", 0, 0, 0], ["Ni", "4c", 0.25, 0.25, 0.25], ["Pd", "4d", 0.75, 0.75, 0.75], ["Al", "4b", 0.5, 0.5, 0.5]]}}, "values": {"formation_energy_eV_per_atom": -0.558, "energy_above_hull_meV_per_atom": 62, "cohesive_energy_eV_per_atom": 4.45, "band_gap_eV": 0.0, "states_at_fermi_level_per_eV_per_atom": 0.54, "unenhanced_sommerfeld_coefficient_mJ_per_K2_per_mol_of_atoms": 1.28, "density_g_per_cm3": 7.69, "volume_Å3_per_atom": 13.34, "magnetic_order": "ferromagnetic", "kind_of_order_is_decided_in_this_method": true, "net_moment_μB_per_formula_unit": 4.56, "dimensions_of_bonding": 3, "is_polar": false, "nearest_neighbours_Å": {"Mn–Pd": 2.59, "Ni–Al": 2.59}, "neighbours": {"Mn": "4 Pd at 2.59 Å, 4 Ni at 2.59 Å and 6 Al at 2.99 Å", "Ni": "4 Al at 2.59 Å, 4 Mn at 2.59 Å and 6 Pd at 2.99 Å", "Pd": "4 Mn at 2.59 Å, 4 Al at 2.59 Å and 6 Ni at 2.99 Å", "Al": "4 Ni at 2.59 Å, 4 Pd at 2.59 Å and 6 Mn at 2.99 Å"}, "lowest_mixture_of_other_formulas": [{"formula": "Ni2MnAl", "space_group": "I4/mmm", "share_of_atoms": 0.5, "formation_energy_eV_per_atom": -0.505, "structure_is_by_analogy": true}, {"formula": "PdAl", "space_group": "P2_13", "share_of_atoms": 0.25, "formation_energy_eV_per_atom": -0.926, "structure_is_from": "the Materials Project"}, {"formula": "MnPd", "space_group": "P4/mmm", "share_of_atoms": 0.25, "formation_energy_eV_per_atom": -0.544, "structure_is_from": "the Materials Project"}], "energy_above_that_mixture_meV_per_atom": 62}, "notes_on_the_results": {"notes": ["In a separate calculation of its elastic constants at 0 K, a strain lowered the structure's energy, so it came out mechanically unstable. These values are for it undistorted.", "The formation energy is relative to antiferromagnetic δ-Mn (lower in r²SCAN than its usual form), ferromagnetic fcc Ni, fcc Pd (ferromagnetic in r²SCAN, unlike the real metal; the moments lower that metal by about 10 meV per Pd atom) and fcc Al."]}, "run_times": {"relaxation_and_ground_state": ["The learned potential PET-OMat, first guess at the structure, which DFT may not use (4 atoms): 9 s on 4 vCPUs (AMD EPYC).", "r²SCAN single point, 7 runs (spin-polarised): from 5 s (4 atoms, 9×9×9 k-mesh, light settings) to 26 s (8 atoms, 864 k-points) on 4 vCPUs (AMD EPYC), summing to 77 s.", "r²SCAN single point, 2 runs (16 atoms, 256 k-points, spin-polarised, light settings): 10 to 11 s each on 16 vCPUs (AMD EPYC).", "r²SCAN relaxation (4 atoms, 9×9×9 k-mesh, spin-polarised, 5 steps): 7 s on 4 vCPUs (AMD EPYC).", "r²SCAN relaxation, 2 runs (spin-polarised, 4 steps): 10 s (8 atoms, 392 k-points) and 12 s (4 atoms, 16×16×16 k-mesh) on 16 vCPUs (AMD EPYC).", "r²SCAN single point with band energies (4 atoms, 16×16×16 k-mesh, bands at 145 k-points, spin-polarised): 16 s on 4 vCPUs (AMD EPYC).", "Together these used 19 vCPU-minutes."]}}